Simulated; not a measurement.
{"formula": "Ba2Ag3In4Sn", "space_group": "P-4m2", "property": "electric field gradients and quadrupole couplings", "method": {"name": "r²SCAN", "program": "dft", "known_error": "In our tests on 74 crystals, 83 quadrupole couplings of various elements lay typically 10% from the measured ones, and within 25% four times in five, though small ones can be far off."}, "notes": ["The gradients are for atoms at rest. Vzz is the tensor's principal value of largest size. A coupling is the size of eQVzz/h, for the isotope's tabulated quadrupole moment Q (Stone, IAEA, INDC(NDS)-0833, 2021). A site's number counts its element's sites in the structure's order.", "Spin–orbit coupling is left out, which can move the gradients at and beside In and Sn. In our tests it moved some heavy elements' by next to nothing, and Bi's in Bi₂Se₃ by over half."], "caution": "Some of these results are doubtful; see the notes after them.", "structure": {"cell": {"a": 4.776, "c": 12.102}, "sites": [["Ba", "2g", 0, 0.5, 0.254], ["Ag", "1a", 0, 0, 0], ["Ag", "2g", 0, 0.5, 0.6295], ["In", "1c", 0.5, 0.5, 0.5], ["In", "1d", 0, 0, 0.5], ["In", "2g", 0, 0.5, 0.8596], ["Sn", "1b", 0.5, 0.5, 0]], "relaxed_in": "r²SCAN", "starting_structure": "a calculated one from the Alexandria database"}, "values": {"sites": {"Ba": {"Vzz_1e21_V_per_m2": -3.91, "asymmetry": 0.86, "isotope": "137Ba", "quadrupole_coupling_size_MHz": 22.3, "highest_NQR_line_MHz": 12.4}, "Ag1": {"Vzz_1e21_V_per_m2": -3.58, "asymmetry": 0.0}, "Ag2": {"Vzz_1e21_V_per_m2": -1.98, "asymmetry": 0.42}, "In1": {"Vzz_1e21_V_per_m2": -8.27, "asymmetry": 0.0, "Vzz_axis": "along c", "isotope": "115In", "quadrupole_coupling_size_MHz": 154, "highest_NQR_line_MHz": 25.7}, "In2": {"Vzz_1e21_V_per_m2": -5.63, "asymmetry": 0.0, "Vzz_axis": "along c", "isotope": "115In", "quadrupole_coupling_size_MHz": 105, "highest_NQR_line_MHz": 17.5}, "In3": {"Vzz_1e21_V_per_m2": -3.52, "asymmetry": 0.51, "Vzz_axis": "along c (towards a neighbouring Ag)", "isotope": "115In", "quadrupole_coupling_size_MHz": 65.7, "highest_NQR_line_MHz": 10.7}, "Sn": {"Vzz_1e21_V_per_m2": -9.98, "asymmetry": 0.0}}}, "ground_state": {"method": "r²SCAN", "program": "dft", "energy_above_hull_meV_per_atom": 40, "magnetic_order": "none"}, "notes_on_the_results": {"notes": ["At In2, a coarser mesh of k-points changes the gradient by 5%.", "By Löwdin's projections, In1's p orbital along the axis of Vzz holds 0.87 electrons, and the two across it 0.69 each on average; In2's p orbital along the axis of Vzz holds 0.83 electrons, and the two across it 0.70 each on average; In3's p orbital along the axis of Vzz holds 0.79 electrons, and the two across it 0.74 each on average. These counts move charge from anions to cations, so they compare only between sites with like neighbours, and to about 0.03 electron. In our tests an imbalance of under 0.2 electron followed the gradient poorly.", "At Ba, Ag1, Ag2 and Sn, a coarser mesh of k-points may change the gradient by up to a quarter, or by 0.04 × 10²¹ V/m² where it is small.", "Where the asymmetry is near 1, Vzz's sign and axis say little."]}, "run_times": {"this_property": ["r²SCAN single point with electric field gradients, 2 runs (10 atoms): 22 s (726 k-points) and 31 s (1,440 k-points) on 16 vCPUs (AMD EPYC).", "r²SCAN single point (10 atoms, 324 k-points): 50 s on 4 vCPUs (AMD EPYC).", "Together these used 17 vCPU-minutes."]}}